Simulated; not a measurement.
{"formula": "TiTa2Ir", "space_group": "P4_2/mmc", "property": "Bader charges", "method": {"name": "r²SCAN, with Bader's analysis of the density", "program": "our DFT code", "known_error": "In our tests on over 100 crystals, our DFT code's and VASP's mean charges of an element differed by 0.01 e in the median, and by about 0.3 e at most, in perchlorates, where our DFT code's match a calculation with all the electrons."}, "notes": ["A Bader charge is not an oxidation state: in a salt it's usually smaller, and in an alloy it also counts how the atoms share the space.", "Our own script averages the atoms' charges, and gives any maximum of the density on a bond between two like atoms of a non-metal or metalloid to those atoms.", "Electrons between the atoms, as in an electride, count as an atom's unless the density has a maximum there.", "The values leave out spin–orbit coupling."], "caution": "The crystal's structure or ground state is in some doubt; see the notes after the results.", "values": {"mean_charges_e": {"Ti": 1.16, "Ta": 0.66, "Ir": -2.48}, "mean_basin_volumes_Å3": {"Ti": 10.8, "Ta": 15.4, "Ir": 24.6}}, "structure": {"cell": {"a": 5.106, "c": 5.08}, "sites": [["Ti", "2e", 0, 0, 0.25], ["Ta", "4k", 0.2505, 0.5, 0.5], ["Ir", "2c", 0, 0.5, 0]], "relaxed_in": "r²SCAN", "starting_structure": "a calculated one from the Open Quantum Materials Database"}, "ground_state": {"method": "r²SCAN", "program": "our DFT code", "energy_above_hull_meV_per_atom": 1, "magnetic_order": "antiferromagnetic", "kind_of_order_is_decided_in_this_method": false}, "notes_on_the_results": {"notes": ["The remaining notes are on the crystal's structure and ground state.", "The magnetic order is undecided, since the lowest states are too close to rank with confidence. DFT often gives a metal weak moments that the real one lacks, so this one's may not be real."]}, "run_times": {"this_property": ["Our DFT code, r²SCAN single point with Bader charges (16 atoms, 384 k-points, spin-polarised): 43 s on 16 vCPUs (Intel Xeon)."]}}